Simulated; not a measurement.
{"formula": "Ag3CuS2", "space_group": "I4_1/amd", "property": "an insulator's quasiparticle gap, as photoemission measures it", "method": {"name": "G₀W₀, starting from the crystal as relaxed in r²SCAN", "program": "dft", "settings": {"start": "r²SCAN"}, "as_run": ["G₀W₀ from r²SCAN, by the DFT code, on the structure that r²SCAN relaxed in the DFT code, with the screening's full dependence on frequency and without spin–orbit coupling or phonons."], "by_quantity": ["band gap, least direct gap: G₀W₀ from r²SCAN"], "in_general": "One step of many-body perturbation theory corrects a starting functional's band edges for screened exchange and correlation. Excitons, phonons and spin–orbit coupling, which usually lower absorption edges, are left out. Started from r²SCAN it averaged 0.1 eV above 24 simple solids' measured gaps, and started from HSE06 0.3, scattering by 0.2. From r²SCAN, shallow filled d levels left gaps too narrow, by 1.4 eV in CuCl and 0.5 in ZnO, probably partly because our basis is incomplete. The DFT code calculates the quasiparticle levels. Our own scripts extrapolate them in plane waves and k-points, interpolate the corrections onto the crystal's denser bands, and for heavy atoms may estimate spin–orbit coupling from its effect in r²SCAN."}, "notes": ["G₀W₀ from r²SCAN, by the DFT code, on the structure that r²SCAN relaxed in the DFT code, with the screening's full dependence on frequency and without spin–orbit coupling or phonons."], "structure": {"origin_choice": 2, "cell": {"a": 8.537, "c": 12.064}, "sites": [["Ag", "8c", 0, 0, 0], ["Ag", "16g", 0.3153, 0.5653, 0.875], ["Cu", "8e", 0, 0.25, 0.2245], ["S", "16h", 0, -0.0023, 0.2131]], "relaxed_in": "r²SCAN", "starting_structure": "a measured one from the Crystallography Open Database"}, "values": {"band_gap_by_G₀W₀_from_r²SCAN_in_eV": 0.92, "least_direct_gap_by_G₀W₀_from_r²SCAN_in_eV": 0.92, "excess_of_the_least_direct_gap_over_the_band_gap_by_G₀W₀_from_r²SCAN_in_eV": 0}, "notes_on_the_results": {"notes": ["Band gap by G₀W₀: 0.92 eV, direct, at Γ.", "In r²SCAN, G₀W₀'s two edge states lie 0.47 eV apart. With bare exact exchange in place of r²SCAN's exchange and correlation they would lie 5.7 eV apart, so screening takes back 4.8 eV. The quasiparticles' weights Z are 0.75 at the top and 0.76 at the bottom.", "Convergence: 27 k-points, with the screening and the empty bands cut off at 100 eV, give an unconverged 0.81 eV. Extrapolating the mesh, from 16 and 27 points, changes that by −0.02 eV. Extrapolating the basis, by runs with harder PAW files and cutoffs of up to 260 eV on a coarser mesh, and by a remainder that is fitted to higher cutoffs in small cells, changes it by +0.13 eV. The numerical error is about ±0.06 eV, mostly from the basis."], "on_the_method": {"caveats": ["The numerical error is about ±0.06 eV, mostly from the basis."], "uncertainty_of_the_calculation": {"band gap": "0.06 eV"}}}, "run_times": {"this_calculation": ["G₀W₀@r²SCAN quasiparticle energies with their ground state, 2 runs (24 atoms): 64 s (1 k-point, 4,361 bands, 260 eV screening cutoff) and 66 s (16 k-points, 1,174 bands, 100 eV screening cutoff) on 16 vCPUs.", "G₀W₀@r²SCAN quasiparticle energies with their ground state (24 atoms, 3×3×3 k-mesh, 1,174 bands, 100 eV screening cutoff): 30 s on 60 vCPUs (AMD EPYC).", "G₀W₀@r²SCAN quasiparticle energies with their ground state, 3 runs (24 atoms, 1 k-point): from 10 s (1,174 bands, 100 eV screening cutoff) to 38 s (2,292 bands, 165 eV screening cutoff) on 4 vCPUs (AMD EPYC), summing to 64 s.", "r²SCAN single point with band energies (24 atoms, 75 k-points, bands at 7 k-points): 14 s on 4 vCPUs (AMD EPYC).", "r²SCAN+SOC single point with band energies (24 atoms, 75 k-points, with a search for the band edges over many further k-points): 41 s on 16 vCPUs (AMD EPYC).", "Together these used 81 vCPU-minutes."]}}